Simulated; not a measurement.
{"formula": "CsNaThCl6", "space_group": "P-31c", "property": "electric field gradients and quadrupole couplings", "method": {"name": "r²SCAN+rVV10", "program": "dft", "known_error": "In our tests on 74 crystals, 83 quadrupole couplings of various elements lay typically 10% from the measured ones, and within 25% four times in five, though small ones can be far off."}, "notes": ["The gradients are for atoms at rest. Vzz is the tensor's principal value of largest size. A coupling is the size of eQVzz/h, for the isotope's tabulated quadrupole moment Q (Stone, IAEA, INDC(NDS)-0833, 2021).", "Spin–orbit coupling is left out, which can move the gradients at and beside Th. In our tests it moved some heavy elements' by next to nothing, and Bi's in Bi₂Se₃ by over half.", "We haven't compared a gradient at Th with measurement, so the known error doesn't cover it.", "The remaining notes are on the crystal's structure and ground state.", "The gap of a halide in r²SCAN+rVV10 is typically 25 to 35% too narrow, by our tests."], "structure": {"cell": {"a": 7.15, "c": 14.808}, "sites": [["Cs", "2b", 0, 0, 0], ["Na", "2c", "1/3", "2/3", 0.25], ["Th", "2d", "2/3", "1/3", 0.25], ["Cl", "12i", 0.0088, 0.3795, 0.645]], "relaxed_in": "r²SCAN+rVV10", "starting_structure": "a calculated one from the Alexandria database"}, "values": {"sites": {"Cs": {"Vzz_1e21_V_per_m2": -2.2, "asymmetry": 0.0, "isotope": "133Cs", "quadrupole_coupling_size_MHz": 0.182, "highest_NQR_line_MHz": 0.039}, "Na": {"Vzz_1e21_V_per_m2": 0.0}, "Th": {"Vzz_1e21_V_per_m2": -1.73, "asymmetry": 0.0, "isotope": "229Th", "quadrupole_coupling_size_MHz": 130, "highest_NQR_line_MHz": 39.1}, "Cl": {"Vzz_1e21_V_per_m2": 2.53, "asymmetry": 0.38, "Vzz_axis": "towards a neighbouring Th", "isotope": "35Cl", "quadrupole_coupling_size_MHz": 5.0, "highest_NQR_line_MHz": 2.56}}}, "ground_state": {"method": "r²SCAN+rVV10", "program": "dft", "energy_above_hull_meV_per_atom": 58, "magnetic_order": "none"}, "notes_on_the_results": {"notes": ["By Löwdin's projections, Cl's p orbital along the axis of Vzz holds 1.75 electrons, and the two across it 1.85 each on average. These counts move charge from anions to cations, so they compare only between sites with like neighbours, and to about 0.03 electron. In our tests an imbalance of under 0.2 electron followed the gradient poorly.", "At Na, Vzz is under 0.005 in size, and is counted as zero."]}, "run_times": {"this_property": ["r²SCAN+rVV10 single point with electric field gradients (18 atoms, 75 k-points): 12 s on 16 vCPUs (Intel Xeon).", "r²SCAN+rVV10 single point (18 atoms, 75 k-points): 17 s on 16 vCPUs (Intel Xeon).", "Together these used 7.7 vCPU-minutes."]}}